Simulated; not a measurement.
{"title": "A matched pair for the selective deposition of TaN: Ta(NtBu)(NMe₂)₃, with SiMe₃(NMe₂) as the inhibitor, on W(110) and on SiO₂", "precursor": "Ta(NtBu)(NMe₂)₃ [(tert-butylimido)tris(dimethylamido)tantalum]", "inhibitor": "SiMe₃(NMe₂) [(dimethylamino)trimethylsilane]", "co-reactant": "NH₃ [ammonia]", "series": ["Selective deposition: Ta(NtBu)(NMe₂)₃ [(tert-butylimido)tris(dimethylamido)tantalum], after SiMe₃(NMe₂) [(dimethylamino)trimethylsilane], on two surfaces. The first is each member in turn, and the second is amorphous SiO₂ with 4.1 OH per nm²", "Selective deposition: each precursor, after SiMe₃(NMe₂) [(dimethylamino)trimethylsilane], on two surfaces. The first is bare W(110), and the second is amorphous SiO₂ with 4.1 OH per nm²"], "method": "Plane-wave PAW DFT, on periodic slabs. Learned potentials quenched any glass and proposed the poses and paths, and r²SCAN+rVV10 refined the lowest, so it gives the structures, bond lengths and charges. The other functionals' energies are single points on those structures, with hybrids only where the slab has a gap. A lower pose or path may exist, and only a few sorts of first reaction were searched. On a layer those were up to three sorts at what is left of the surface, and one attack on the inhibitor.", "known_errors": "Such calculations failed our test of whether they predict a measured selectivity. A kinetic rule, which we fixed beforehand, turned their energies into a call of growth on one surface, on the other, or with no selectivity. It was right for 22 of 50 published cases (44%), where always saying “no selectivity” is right for 25. Of the 25 selective cases it got 6 and had 3 backwards, and it called 9 of the other 25 selective. Where all the functionals agreed it was right for 19 of 38. On 24 further cases it got 11, as does that same guess. This tests the slabs, the energies and that rule together, and says nothing of any one energy's accuracy. The simpler comparisons of rates that are given here weren't tested themselves, and neither they nor the methods' agreement should be read as a forecast of whether or where a film grows. Each surface is one small, ideal patch, which is taken to stay as it is. A rate is that of the most reactive site that was found, however scarce, so a face with few such sites can seem as reactive as one with many. Steps, grain boundaries, dirt, later reactions, the precursor's decomposition in the gas and the growth of nuclei are left out, so a ratio of first steps' rates isn't a film's selectivity. This method's transition states missed our check against measurements: r²SCAN+rVV10 put 18 of 19, mostly of small molecules on silicon and metals, lower against the gas than experiments do, and was off by 0.38 eV on average (76% of their mean size, or 3.7 decades in a rate at 250 °C), and rev-vdW-DF2 by 0.30 eV (59%). A second check judged r²SCAN+rVV10's mean errors by pass marks that we fixed beforehand. Its measurements are mostly of small molecules, and its desorptions mostly of weakly bound ones, near 200 K. The 55 free-energy barriers to desorption from metals were 22% off, mostly too high, which passes, but is no better than guessing one value for all (rev-vdW-DF2 was 30% off, mostly too low, and misses). Without Au and Ag r²SCAN+rVV10's error is 32%, which would miss. The 31 on bare oxides and graphite were 18% off, which passes (rev-vdW-DF2 was 29% off, and misses). The 20 prefactors of desorption were 1.5 decades off, mostly too high, which only just passes, but is no better than guessing one value for all. The 16 free-energy barriers to a first reaction on metals were 26% off, mostly too low, which misses (rev-vdW-DF2 was 26% off, mostly too low, and misses). The 14 free-energy barriers to a layer's decomposition on metals were 51% off, mostly too high, which misses, and is no better than guessing one value for all (rev-vdW-DF2 was 50% off, and misses). The worst was four times too high, in a perfect layer that left its fragments no free site, and 3 more layers gave no value. The 10 chances that a precursor reacts at a collision were 4.2 decades off, too high in 8, which misses, and is no better than guessing one value for all (rev-vdW-DF2 was 4.0 decades off, too high in 8, and misses). About half of those references are our estimates from the dose that saturates a face, whereas the calculation is for its best site. The 12 chances that H₂ or CH₄ reacts at a collision with a metal were 1.6 decades off, too high in 12, which passes (rev-vdW-DF2 was 1.0 decades off, too high in 10, and passes). The 43 full layers' densities were 27% off, which misses. On metals the outcome was right for 42 of 43 molecules that react on heating, and 18 of 27 that leave whole, which misses. Another 5 of its slowest cases hadn't ended. No rate was checked for a precursor of Mo, Ru or Hf, on a native oxide, or for any precursor on a layer. The SiO₂ slab isn't in its lowest form. The values here count from the slab as it was prepared, unless they say otherwise.", "definitions": "Energies are electronic ones, in eV, with no zero-point term. A binding energy, a top and a reaction energy count from the surface and the molecule apart, and are negative where they lie lower. A reaction's top is its highest saddle, or what stands in for one, and its products may lie higher still. Its barrier is that top above the whole molecule's bound state, as it's given. No barrier was searched between that state and the gas or a path's start, so the desorption barrier is taken as the binding's size. A reaction's values are those of the site where its path was followed, and its product may lie lower at another. A table of the fastest reaction's rates takes each method's own fastest at each temperature. But on a layer each reaction's way in from the gas was followed too, and gives the top where it's the harder step. A layer's loss counts from the intact layer, with any co-reactant apart. It's that of one of the better-held molecules, so a weaker one may go sooner, and the last ones later. A method that has no value for it is given r²SCAN+rVV10's in the fates. Those and the uptakes are a freshly dosed layer's, before any co-reactant. A star marks what is bound to the surface, and ·H a molecule or ligand that has taken up a hydrogen.", "rates": {"about": "Rates are by transition-state theory, from each named method's energies on r²SCAN+rVV10's structures, with a value for each temperature. The spread is the range of the methods' logarithms. rev-vdW-DF2 and optB88-vdW are close kin, so their agreement shows little. Gases are ideal, with their translation, rigid rotation, symmetry number and spin. Calculated vibrations are r²SCAN+rVV10's harmonic ones, of the whole molecule and of the surface's light atoms that it engages. A small imaginary one counts as real, and any under 50 cm⁻¹ is raised to that. Estimated vibrations come from a rule of ours, which turns a gas's rigid motions into soft vibrations and is fitted to calculated ones, so their prefactors are only typical ones. On 919 calculated states, most of them outside that fit, it misses the free energy's thermal part by 12% on average (about 13-fold in a rate at 280 °C), and by far more with bulky ligands, so it's shifted to match a like calculated state where there is one. For a bulky precursor that is bonded or reacting on an insulator's layer, that shift instead comes from fits of ours to how tightly its structure is held, made on about 4,000 calculated states. With each face left out in turn, they miss those states' thermal part by 5% on average (about threefold in a rate at 250 °C). They're less sure in the most crowded states, and at a top that is no saddle. On a conductor's layer the same fits are used, and are less sure, since they were made on insulators. They're corrected there by half of their mean miss on the clean face, for that precursor or else for others. Every site is taken to cover 0.2 nm², to match the calculated one, to ignore its neighbours and to trap each molecule that strikes it while it's empty. Desorption follows from that by detailed balance. “At once” marks a constant over kT/h, about 10¹³ s⁻¹, where this theory fails and no spread is given. A reaction's rate is how fast an unreacted site is converted for good, if that were its only reaction. A product can fall back until its by-product leaves, or until a further step uses it up, which is assumed to take a second. Only the time that a site spends unreacted is counted, so a rate can exceed that step's. A reaction with no barrier, whose product lies below the bound molecule, is taken straight from the gas, with no wait as that molecule, so its rate is an upper limit. A layer's group that leaves as a molecule counts as lost only once it's in the gas. An H atom that splits off an arriving molecule on a metal is assumed not to return. The rate includes the wait for a molecule, so it can't exceed the collisions, and methods that all reach that limit may still differ on the barrier. Tunnelling, other conformers and a weakly bound molecule's free gliding are left out, so the spread isn't the whole error. These are single steps on an ideal face, and not rates of growth.", "celsius": [150, 250, 350], "pressures_Pa": {"inhibitor": 100, "co-reactant": 100}}, "surfaces": {"W(110)": {"is": "bare W(110)", "work_function_eV": {"r²SCAN+rVV10": 4.99}}, "SiO₂": {"is": "amorphous SiO₂ with 4.1 OH per nm²", "note": "This is one patch of 1.5 nm² of one glass, whose sites differ from each other and from other patches'. It has strained small rings, and hollows about 5 Å deep.", "slab's_band_edges_from_the_vacuum_eV": {"r²SCAN+rVV10": {"highest_filled": -8.15, "lowest_empty": -1.93}, "HSE06-D3(BJ)": {"highest_filled": -9.09, "lowest_empty": -1.75}}}}, "precursor_on_the_clean_surfaces": {"W(110)": {"cell": "1.13 nm², 64 atoms before the gas, 3×3 k-points and 510 eV", "whole_molecule": {"held_by": "4 bonds between its Ta and the face's W and 3 bonds between its N and the face's W", "shortest_distances_Å": {"its Ta to the face's W": 2.68, "its N to the face's W": 2.01}, "its_most_stretched_bond": "Ta–N, by 15%", "bader_charge_of_the_bound_molecule_e": -0.94, "binding_energy_eV": {"r²SCAN+rVV10": -4.6, "rev-vdW-DF2": -3.99, "optB88-vdW": -4.01, "spread": "0.61 eV (13%)"}, "vibrations": "calculated", "desorption": {"log10_prefactor_per_second_at_250_C": 24.0, "log10_rate_constant_per_second": {"r²SCAN+rVV10": [-30.7, -20.2, -13.1], "rev-vdW-DF2": [-23.5, -14.4, -8.2], "optB88-vdW": [-23.6, -14.5, -8.3], "spread": [7.2, 5.8, 4.9]}}}, "fastest_reaction_by_r²SCAN+rVV10_at_250_C": {"equation": "Ta(NtBu)(NMe₂)₃ → C₁₀H₂₆N₄Ta* + H*, by C–H scission", "doubts": ["Some of these results are doubtful; see the notes after them."], "sort": "scission of one of its C–H bonds", "lengths_at_its_top_Å": {"C–H, parting": 1.29}, "bader_charge_of_the_gas's_atoms_at_its_end_e": -1.84, "reaction_energy_eV": {"r²SCAN+rVV10": -5.89, "rev-vdW-DF2": -5.08, "optB88-vdW": -4.92, "spread": "0.97 eV (16%)"}, "vibrations": "calculated and estimated", "log10_prefactor_per_second_at_250_C": 13.4, "notes_on_the_results": {"doubts": ["Its reaction energy is that of a lower form of the product, to which no way was calculated."]}}, "other_reactions": [{"equation": "Ta(NtBu)(NMe₂)₃ → Ta(NtBu)(NMe₂)₂* + NMe₂*", "r²SCAN+rVV10": {"reaction_energy_eV": -4.91}}, {"equation": "Ta(NtBu)(NMe₂)₃ → Ta(NMe₂)₃* + NtBu*", "doubts": ["Some of these results are doubtful; see the notes after them."], "r²SCAN+rVV10": {"reaction_energy_eV": -5.51}, "notes_on_the_results": {"doubts": ["On its path the molecule comes near its periodic image, so the values include that contact.", "Its reaction energy is that of a lower form of the product, to which no way was calculated."]}}]}, "SiO₂": {"cell": "1.45 nm², 101 atoms before the gas, 1×1 k-points and 540 eV", "whole_molecule": {"held_by": "1 hydrogen bond between its N and the face's H", "shortest_distances_Å": {"its N to the face's H": 1.63}, "its_most_stretched_bond": "Ta–N, by 3%", "bader_charge_of_the_bound_molecule_e": 0.14, "binding_energy_eV": {"r²SCAN+rVV10": -1.41, "rev-vdW-DF2": -1.31, "optB88-vdW": -1.71, "HSE06-D3(BJ)": -1.52, "ωB97M-V": -1.38, "spread": "0.40 eV (28%)"}, "vibrations": "calculated", "desorption": {"log10_prefactor_per_second_at_250_C": 20.2, "log10_rate_constant_per_second": {"r²SCAN+rVV10": [4.3, 7.4, 9.4], "rev-vdW-DF2": [5.4, 8.3, 10.2], "optB88-vdW": [0.7, 4.4, 6.9], "HSE06-D3(BJ)": [2.9, 6.3, 8.5], "ωB97M-V": [4.6, 7.6, 9.6], "spread": [4.7, 3.9, 3.3]}}}, "fastest_reaction_by_r²SCAN+rVV10_at_250_C": {"equation": "O–H* + Ta(NtBu)(NMe₂)₃ → O–Ta(NtBu)(NMe₂)₂* + HNMe₂", "doubts": ["Some of these results are doubtful; see the notes after them."], "sort": "exchange of its NMe₂ with the face's O–H", "lengths_at_its_top_Å": {"O–H, parting": 1.55, "H–N, forming": 1.07, "Ta–O, forming": 3.28}, "reaction_energy_with_the_by_product_in_the_gas_eV": {"r²SCAN+rVV10": -1.34, "rev-vdW-DF2": -1.25, "optB88-vdW": -1.52, "HSE06-D3(BJ)": -1.52, "ωB97M-V": -1.43, "spread": "0.27 eV (20%)"}, "the_same_with_the_product_settled_to_a_lower_form_which_the_rates_do_not_use_eV": {"r²SCAN+rVV10": -1.51, "rev-vdW-DF2": -1.41, "optB88-vdW": -1.68, "HSE06-D3(BJ)": -1.66, "ωB97M-V": -1.52, "spread": "0.27 eV (18%)"}, "desorption_barrier_of_the_by_product_eV": {"r²SCAN+rVV10": 0.79, "rev-vdW-DF2": 0.67, "optB88-vdW": 0.79, "HSE06-D3(BJ)": 0.67, "ωB97M-V": 0.8, "spread": "0.13 eV (16%)"}, "vibrations": "calculated", "log10_prefactor_per_second_at_250_C": 12.2, "notes_on_the_results": {"doubts": ["Another proposed path, which might be lower, came to nothing in DFT.", "Its saddle is very loose, or another motion's."]}}, "other_reactions": [{"equation": "O–H* + Ta(NtBu)(NMe₂)₃ → O–Ta(NHtBu)(NMe₂)₃*", "r²SCAN+rVV10": {"reaction_energy_eV": -2.49}, "notes_on_the_results": {"doubts": ["No barrier was found."]}}]}}, "inhibitor_on_the_clean_surfaces": {"W(110)": {"cell": "1.13 nm², 64 atoms before the gas, 3×3 k-points and 510 eV", "whole_molecule": {"held_by": "1 bond between its N and the face's W", "shortest_distances_Å": {"its N to the face's W": 2.41}, "its_most_stretched_bond": "Si–N, by 6%", "bader_charge_of_the_bound_molecule_e": -0.08, "binding_energy_eV": {"r²SCAN+rVV10": -1.38, "rev-vdW-DF2": -1.11, "optB88-vdW": -1.14, "spread": "0.27 eV (20%)"}, "vibrations": "calculated", "desorption": {"log10_prefactor_per_second_at_250_C": 19.1, "log10_rate_constant_per_second": {"r²SCAN+rVV10": [3.1, 6.2, 8.3], "rev-vdW-DF2": [6.4, 8.8, 10.5], "optB88-vdW": [6.1, 8.6, 10.2], "spread": [3.3, 2.6, 2.2]}}}, "fastest_reaction_by_r²SCAN+rVV10_at_250_C": {"equation": "SiMe₃(NMe₂) → C₅H₁₄NSi* + H*, by C–H scission", "doubts": ["Some of these results are doubtful; see the notes after them."], "sort": "scission of one of its C–H bonds", "lengths_at_its_top_Å": {"C–H, parting": 1.39}, "bader_charge_of_the_gas's_atoms_at_its_end_e": -1.13, "reaction_energy_eV": {"r²SCAN+rVV10": -2.61, "rev-vdW-DF2": -2.16, "optB88-vdW": -2.03, "spread": "0.58 eV (22%)"}, "vibrations": "calculated", "log10_prefactor_per_second_at_250_C": 12.1, "notes_on_the_results": {"doubts": ["Its reaction energy is that of a lower form of the product, to which no way was calculated."]}}, "other_reactions": [{"equation": "SiMe₃(NMe₂) → SiMe₃* + NMe₂*", "doubts": ["Some of these results are doubtful; see the notes after them."], "r²SCAN+rVV10": {"reaction_energy_eV": -2.57}, "notes_on_the_results": {"doubts": ["No path was found.", "On its path the molecule comes near its periodic image, so the values include that contact."]}}]}, "SiO₂": {"cell": "1.45 nm², 101 atoms before the gas, 1×1 k-points and 540 eV", "whole_molecule": {"held_by": "1 hydrogen bond between its N and the face's H", "shortest_distances_Å": {"its N to the face's H": 1.61}, "its_most_stretched_bond": "Si–N, by 3%", "bader_charge_of_the_bound_molecule_e": 0.12, "binding_energy_eV": {"r²SCAN+rVV10": -1.08, "rev-vdW-DF2": -1.06, "optB88-vdW": -1.3, "HSE06-D3(BJ)": -1.18, "ωB97M-V": -1.06, "spread": "0.24 eV (22%)"}, "vibrations": "calculated", "desorption": {"log10_prefactor_per_second_at_250_C": 18.4, "log10_rate_constant_per_second": {"r²SCAN+rVV10": [6.5, 8.8, 10.3], "rev-vdW-DF2": [6.8, 9.0, 10.5], "optB88-vdW": [4.0, 6.7, 8.6], "HSE06-D3(BJ)": [5.4, 7.9, 9.6], "ωB97M-V": [6.9, 9.1, 10.6], "spread": [2.9, 2.4, 2.0]}}}, "fastest_reaction_by_r²SCAN+rVV10_at_250_C": {"equation": "O–H* + SiMe₃(NMe₂) → O–SiMe₃* + HNMe₂", "doubts": ["Some of these results are doubtful; see the notes after them."], "sort": "exchange of its NMe₂ with the face's O–H", "lengths_at_its_top_Å": {"O–H, parting": 2.16, "H–N, forming": 1.02, "Si–O, forming": 1.93}, "reaction_energy_with_the_by_product_in_the_gas_eV": {"r²SCAN+rVV10": -0.99, "rev-vdW-DF2": -0.92, "optB88-vdW": -1.02, "HSE06-D3(BJ)": -1.01, "ωB97M-V": -1.0, "spread": "0.10 eV (10%)"}, "desorption_barrier_of_the_by_product_eV": {"r²SCAN+rVV10": 0.51, "rev-vdW-DF2": 0.47, "optB88-vdW": 0.66, "HSE06-D3(BJ)": 0.54, "ωB97M-V": 0.54, "spread": "0.19 eV (37%)"}, "vibrations": "calculated", "log10_prefactor_per_second_at_250_C": 12.1, "notes_on_the_results": {"doubts": ["An approximate top stands in for its transition state, so its rate is rough.", "Its top is a saddle that a separate search of ours found, and wasn't converged again here."]}}}}, "inhibitor_layers": {"W(110)": {"form": "a layer of SiC₅H₁₄N from SiMe₃(NMe₂), held by C–W and N–W bonds (SiMe₃(NMe₂) → SiC₅H₁₄N* + ½ H₂)", "molecules_in_the_cell": 3, "molecules_per_nm2": 2.0, "height_Å": 5.4, "bonds_to_the_face": {"Si–W": {"for_each_molecule": 0.3, "mean_Å": 3.18}, "C–W": {"mean_Å": 2.36}, "N–W": {"for_each_molecule": 1.0, "mean_Å": 2.4}}, "share_of_the_face_hidden_from_above": 0.84, "widest_opening_from_above_Å": 1.4, "widest_opening_with_one_missing_Å": 7.0, "energy_of_adding_the_first_eV": {"r²SCAN+rVV10": -1.63, "rev-vdW-DF2": -1.39, "optB88-vdW": -1.34, "spread": "0.29 eV (18%)"}, "loss_by_heat": {"equation": "C₅H₁₄NSi* → CH₂* + C₄H₁₂NSi*", "doubts": ["Only the scission of one of each molecule's Si–C bonds was searched. Its other bonds may part far sooner.", "Some of these results are doubtful; see the notes after them."], "reaction_energy_eV": {"r²SCAN+rVV10": -0.3, "rev-vdW-DF2": -0.24, "optB88-vdW": -0.12, "spread": "0.18 eV (60%)"}, "vibrations": "calculated and estimated", "log10_rate_of_crossing_its_top_per_molecule_per_second": {"r²SCAN+rVV10": [10.7, 11.0, 11.3], "rev-vdW-DF2": [10.5, 10.9, 11.1], "optB88-vdW": [9.7, 10.2, 10.6], "spread": [1.0, 0.8, 0.7]}, "notes_on_the_results": {"doubts": ["By r²SCAN+rVV10 at 250 °C its product mostly falls back, so its rate of crossing is an upper limit on its decomposing by this path.", "In C₅H₁₄NSi* → CH₂* + C₄H₁₂NSi* nothing was followed to the gas. Its products lie where the path ended, which may be far above their lowest places. So the molecule may decompose nearly as fast as it crosses that top."]}}, "loss_by_NH₃": {"equation": "C₅H₁₄NSi* + NH₃ → SiMe₃(NMe₂) + NH₂*", "doubts": ["Some of these results are doubtful; see the notes after them."], "reaction_energy_with_the_by_product_in_the_gas_eV": {"r²SCAN+rVV10": 0.1, "rev-vdW-DF2": 0.0, "optB88-vdW": 0.05, "spread": "0.10 eV (100%)"}, "vibrations": "calculated", "log10_rate_per_molecule_per_second": {"r²SCAN+rVV10": [-6.5, -5.1, -4.0], "rev-vdW-DF2": [-7.6, -5.9, -4.7], "optB88-vdW": [-8.1, -6.3, -5.1], "spread": [1.6, 1.2, 1.1]}, "notes_on_the_results": {"doubts": ["This is of NH₃'s binding. The face has rearranged under the bound molecule, in that 1 of its W–N bonds parted. The binding includes that, and no barrier to it was searched for.", "The layer is crowded, in that its weakest molecule gains 0.3 eV less than a lone one in r²SCAN+rVV10. Any one molecule's loss can relieve that, so a fast loss may only thin the layer."]}}}, "SiO₂": {"form": "a layer of SiC₃H₉ from SiMe₃(NMe₂), held by Si–O bonds, in place of some of the face's H (SiMe₃(NMe₂) + H* → SiC₃H₉* + C₂H₇N)", "molecules_in_the_cell": 4, "molecules_per_nm2": 2.8, "height_Å": 3.1, "bonds_to_the_face": {"Si–O": {"for_each_molecule": 1.0, "mean_Å": 1.67}}, "share_of_the_face_hidden_from_above": 0.79, "widest_opening_from_above_Å": 3.2, "widest_opening_with_one_missing_Å": 5.1, "face's_protons_left_in_the_cell": {"O–H": 2}, "energy_of_adding_the_first_eV": {"r²SCAN+rVV10": -1.06, "rev-vdW-DF2": -0.97, "optB88-vdW": -1.11, "HSE06-D3(BJ)": -1.12, "ωB97M-V": -1.06, "spread": "0.15 eV (14%)"}, "loss_by_heat": {"equation": "C₃H₉OSi* + H* → C₃H₁₀OSi", "doubts": ["Some of these results are doubtful; see the notes after them."], "reaction_energy_with_the_by_product_in_the_gas_eV": {"r²SCAN+rVV10": 2.16, "rev-vdW-DF2": 1.95, "optB88-vdW": 2.21, "HSE06-D3(BJ)": 2.31, "ωB97M-V": 2.17, "spread": "0.36 eV (17%)"}, "vibrations": "calculated and estimated", "log10_rate_per_molecule_per_second": {"r²SCAN+rVV10": [-5.6, -1.4, 1.1], "rev-vdW-DF2": [-3.7, -0.4, 1.9], "optB88-vdW": [-6.0, -1.5, 1.2], "HSE06-D3(BJ)": [-7.2, -2.5, 0.2], "ωB97M-V": [-5.7, -1.7, 0.8], "spread": [3.5, 2.1, 1.7]}, "notes_on_the_results": {"doubts": ["Its top has no imaginary vibration among the atoms that were moved, so it's very flat, or needs more of the face to move.", "A path with a saddle 0.28 eV lower was passed over, for its poorer product or its other stages.", "The step C₃H₉OSi* + H* → C₃H₁₀OSi uses up a cell's 2 remaining acidic H, so by itself it can take at most 2 of its 4 molecules, and only thins the layer.", "The layer is crowded, in that its weakest molecule gains 0.4 eV less than a lone one in r²SCAN+rVV10. Any one molecule's loss can relieve that, so a fast loss may only thin the layer."]}}, "loss_by_NH₃": {"equation": "C₃H₉Si* + NH₃ → C₃H₁₁NSi + H*", "doubts": ["Some of these results are doubtful; see the notes after them."], "reaction_energy_with_the_by_product_in_the_gas_eV": {"rev-vdW-DF2": 1.04, "optB88-vdW": 1.29, "HSE06-D3(BJ)": 1.15, "ωB97M-V": 1.1}, "vibrations": "calculated", "log10_rate_per_molecule_per_second": {"optB88-vdW": [-10.6, -8.4, -6.9], "HSE06-D3(BJ)": [-11.3, -8.9, -7.3], "ωB97M-V": [-11.2, -8.9, -7.3]}, "notes_on_the_results": {"doubts": ["The layer is crowded, in that its weakest molecule gains 0.4 eV less than a lone one in r²SCAN+rVV10. Any one molecule's loss can relieve that, so a fast loss may only thin the layer."]}}}}, "precursor_on_a_full_layer": {"W(110)": {"note": "These take the layer as given, though r²SCAN+rVV10 doesn't show it to stay at 150 or 250 or 350 °C.", "cell": "1.48 nm², with 147 atoms in the slab and its layer, 2×2 k-points and a cutoff of 510 eV", "not_searched": ["The clean face's reaction Ta(NtBu)(NMe₂)₃ → Ta(NMe₂)₃* + NtBu* wasn't searched here."], "whole_molecule": {"held_by": "no bond or hydrogen bond, going by distances", "shortest_distances_Å": {"its H to an inhibitor's H": 2.17}, "height_of_its_Ta_above_the_undisturbed_layer's_highest_heavy_atom_Å": 2.8, "bader_charge_of_the_bound_molecule_e": 0.0, "binding_energy_eV": {"r²SCAN+rVV10": -0.74, "rev-vdW-DF2": -0.63, "optB88-vdW": -0.97, "spread": "0.34 eV (46%)"}, "vibrations": "estimated", "desorption": {"log10_rate_constant_per_second": {"r²SCAN+rVV10": [12.3, "at once", "at once"], "rev-vdW-DF2": ["at once", "at once", "at once"], "optB88-vdW": [9.5, 11.5, 12.8]}}}, "fastest_reaction_by_r²SCAN+rVV10_at_250_C": {"equation": "Ta(NtBu)(NMe₂)₃ → C₁₀H₂₆N₄Ta* + H*, by C–H scission", "doubts": ["Some of these results are doubtful; see the notes after them."], "sort": "scission of one of its C–H bonds", "lengths_at_its_top_Å": {"C–H, parting": 1.4}, "reaction_energy_eV": {"r²SCAN+rVV10": -0.5, "rev-vdW-DF2": -0.15, "optB88-vdW": -0.47, "spread": "0.35 eV (70%)"}, "vibrations": "estimated", "log10_prefactor_per_second_at_250_C": 11.6, "notes_on_the_results": {"doubts": ["By r²SCAN+rVV10 at 250 °C its H could return within a second, so its rate holds only if that H is carried off.", "The search moved inhibitors by up to 2.6 Å across the face, and the energies include that. No barrier to those moves was calculated, so the layer may block more than this shows."]}}, "other_reactions": [{"equation": "Ta(NtBu)(NMe₂)₃ → Ta(NtBu)(NMe₂)₂* + NMe₂*", "doubts": ["Some of these results are doubtful; see the notes after them."], "r²SCAN+rVV10": {"reaction_energy_eV": 1.55}, "notes_on_the_results": {"doubts": ["At 250 °C its product mostly falls back.", "The search moved inhibitors by up to 2.6 Å across the face, and the energies include that. No barrier to those moves was calculated, so the layer may block more than this shows."]}}]}, "SiO₂": {"note": "These take the layer as given, though r²SCAN+rVV10 doesn't show it to stay at 350 °C.", "cell": "1.45 nm², with 149 atoms in the slab and its layer, 1×1 k-points and a cutoff of 540 eV", "whole_molecule": {"held_by": "no bond or hydrogen bond, going by distances", "shortest_distances_Å": {"its Ta to an inhibitor's H": 3.14}, "height_of_its_Ta_above_the_undisturbed_layer's_highest_heavy_atom_Å": 2.9, "bader_charge_of_the_bound_molecule_e": 0.01, "binding_energy_eV": {"r²SCAN+rVV10": -0.67, "rev-vdW-DF2": -0.59, "optB88-vdW": -0.94, "HSE06-D3(BJ)": -0.76, "ωB97M-V": -0.79, "spread": "0.35 eV (52%)"}, "vibrations": "estimated", "desorption": {"log10_rate_constant_per_second": {"r²SCAN+rVV10": ["at once", "at once", "at once"], "rev-vdW-DF2": ["at once", "at once", "at once"], "optB88-vdW": [11.9, 13.1], "HSE06-D3(BJ)": [12.0, "at once", "at once"], "ωB97M-V": [11.7, "at once", "at once"]}}}, "other_reactions": [{"equation": "O–H* + Ta(NtBu)(NMe₂)₃ → O–Ta(NHtBu)(NMe₂)₃*", "r²SCAN+rVV10": {"reaction_energy_eV": 1.03}, "notes_on_the_results": {"doubts": ["At 250 °C its product mostly falls back."]}}]}}, "precursor_on_a_layer_with_one_molecule_missing": {"W(110)": {"note": "These take the layer as given, though r²SCAN+rVV10 doesn't show it to stay at 150 or 250 or 350 °C.", "cell": "1.48 nm², with 126 atoms in the slab and its layer, 2×2 k-points and a cutoff of 510 eV", "not_searched": ["No further reaction was searched, since in the learned potential the precursor reacts freely with the face itself."], "whole_molecule": {"held_by": "bonding of its Ta to the face's W, bonding of its N to the face's W and bonding of its C to the face's W", "shortest_distances_Å": {"its N to the face's W": 2.06, "its Ta to the face's W": 2.72}, "height_of_its_Ta_above_the_undisturbed_layer's_highest_heavy_atom_Å": -2.2, "bader_charge_of_the_bound_molecule_e": -0.88, "binding_energy_eV": {"r²SCAN+rVV10": -2.19, "rev-vdW-DF2": -1.62, "optB88-vdW": -1.79, "spread": "0.57 eV (26%)"}, "vibrations": "estimated", "desorption": {"log10_prefactor_per_second_at_250_C": 25.7, "log10_rate_constant_per_second": {"r²SCAN+rVV10": [-1.2, 4.0, 7.5], "rev-vdW-DF2": [5.6, 9.5, 12.1], "optB88-vdW": [3.7, 7.9, 10.7], "spread": [6.8, 5.5, 4.6]}}}, "fastest_reaction_by_r²SCAN+rVV10_at_250_C": {"equation": "Ta(NtBu)(NMe₂)₃ → Ta(NtBu)(NMe₂)₂* + NMe₂*", "doubts": ["Some of these results are doubtful; see the notes after them."], "sort": "scission of its Ta–NMe₂ bond", "lengths_at_its_top_Å": {"Ta–N, parting": 3.15}, "reaction_energy_eV": {"r²SCAN+rVV10": -2.23, "rev-vdW-DF2": -1.64, "optB88-vdW": -1.8, "spread": "0.59 eV (26%)"}, "vibrations": "estimated", "log10_prefactor_per_second_at_250_C": 14.1, "notes_on_the_results": {"doubts": ["By r²SCAN+rVV10 at 250 °C its product mostly falls back, so its rate rests on the assumed further step, and would be higher if that is quicker, as when its parts move apart on the metal or one of them desorbs."]}}}, "SiO₂": {"note": "These take the layer as given, though r²SCAN+rVV10 doesn't show it to stay at 350 °C.", "cell": "1.45 nm², with 137 atoms in the slab and its layer, 1×1 k-points and a cutoff of 540 eV", "whole_molecule": {"held_by": "no bond or hydrogen bond, going by distances", "shortest_distances_Å": {"its H to an inhibitor's H": 2.23}, "height_of_its_Ta_above_the_undisturbed_layer's_highest_heavy_atom_Å": 1.9, "bader_charge_of_the_bound_molecule_e": 0.01, "binding_energy_eV": {"r²SCAN+rVV10": -0.76, "rev-vdW-DF2": -0.69, "optB88-vdW": -1.07, "HSE06-D3(BJ)": -0.89, "ωB97M-V": -0.87, "spread": "0.38 eV (50%)"}, "vibrations": "estimated", "desorption": {"log10_rate_constant_per_second": {"r²SCAN+rVV10": [12.0, "at once", "at once"], "rev-vdW-DF2": [12.9, "at once", "at once"], "optB88-vdW": [8.3, 10.5, 12.0], "HSE06-D3(BJ)": [10.5, 12.3, "at once"], "ωB97M-V": [10.7, 12.5, "at once"], "spread": [4.6, null, null]}}}, "fastest_reaction_by_r²SCAN+rVV10_at_250_C": {"equation": "O–H* + Ta(NtBu)(NMe₂)₃ → O–Ta(NtBu)(NMe₂)₂* + HNMe₂", "doubts": ["Some of these results are doubtful; see the notes after them."], "sort": "exchange of its NMe₂ with the face's O–H", "lengths_at_its_top_Å": {"O–H, parting": 1.25, "H–N, forming": 1.25, "Ta–O, forming": 3.82}, "reaction_energy_with_the_by_product_in_the_gas_eV": {"r²SCAN+rVV10": -0.88, "rev-vdW-DF2": -0.69, "optB88-vdW": -1.08, "HSE06-D3(BJ)": -0.95, "ωB97M-V": -1.06, "spread": "0.39 eV (44%)"}, "desorption_barrier_of_the_by_product_eV": {"r²SCAN+rVV10": 0.76, "rev-vdW-DF2": 0.63, "optB88-vdW": 0.8, "HSE06-D3(BJ)": 0.63, "ωB97M-V": 0.83, "spread": "0.20 eV (26%)"}, "vibrations": "calculated and estimated", "log10_prefactor_per_second_at_250_C": 12.2, "notes_on_the_results": {"doubts": ["Other bonds changed too, or an inhibitor was pushed up, and the energies include that."]}}, "other_reactions": [{"equation": "O–H* + Ta(NtBu)(NMe₂)₃ → O–Ta(NHtBu)(NMe₂)₃*", "r²SCAN+rVV10": {"reaction_energy_eV": -1.29}, "notes_on_the_results": {"doubts": ["At 250 °C its product mostly falls back."]}}]}}, "comparison": {"about": "These are calculated steps on ideal slabs, and no forecast of whether or where a film grows, even where the methods agree. A rule that we built on such steps called 22 of 50 published cases of selective deposition rightly (44%), where always saying “no selectivity” gets 25. What follows comes from the same states as the rates above. The precursor's uptake is how often an empty site gains it for at least a second. Where the bound molecule stays that long, every collision is assumed to count, less any that a calculated saddle before that state turns back. Otherwise it's the collisions times the chance of its likeliest reaction that leaves its central atom there. It has a range where a product can fall back or carry that atom off, or where the whole molecule, if it ignored its neighbours, would fill most sites but leaves within a second, as the further step that uses that state up takes a second or no time. Where r²SCAN+rVV10 has a by-product leave within that second, its calculated exit is the further step, and gives no range. By our own criterion the inhibitor stays where a lone molecule takes the layer's form within 100 s at 100 Pa, and then can't return to the gas within a second. A form that loses an H to a metal, or an acidic one to a bare metallic nitride's N or a metal's adsorbed O (whose hop to the metal is assumed), stays instead unless it's over 0.2 eV uphill in free energy, with that H adsorbed or gone as H₂ at 0.1 Pa, and always where we lack the H's energy. The layer is then taken to be complete, unless heat removes one of its molecules, or takes one over the top of a scission on a metal (other than a β hydrogen's), within a second, which may only thin it, and the precursor then has no rate. Nor has it where a form that wouldn't last crosses such a top, or loses one of two fragments other than H, sooner than it returns to the gas. Otherwise, where no form stays the surface is taken to be clean, though a few molecules may still break there, and where only another form does, whose layer wasn't calculated, the precursor has no rate. A layer is full by our own cut-off on what a further molecule gains, and a missing molecule's site is as it was before the inhibitor came. Further bonds, cross-links and reactions of a molecule's leftover ligands are left out, and only a few sorts of loss were searched. A form that has given off a by-product is assumed not to return, though on a hydroxylated oxide it might, by taking a neighbouring OH's proton.", "the_inhibitor's_fate": {"W(110)": {"note": "These leave out a possible way of decomposing, which wasn't searched.", "r²SCAN+rVV10": ["thins or decomposes", "thins or decomposes", "thins or decomposes"], "rev-vdW-DF2": ["thins or decomposes", "thins or decomposes", "thins or decomposes"], "optB88-vdW": ["thins or decomposes", "thins or decomposes", "thins or decomposes"]}, "SiO₂": {"r²SCAN+rVV10": ["stays", "stays", "is thinned by heat"], "rev-vdW-DF2": ["stays", "stays", "is thinned by heat"], "optB88-vdW": ["stays", "stays", "is thinned by heat"], "HSE06-D3(BJ)": ["stays", "stays", "is thinned by heat"], "ωB97M-V": ["stays", "stays", "is thinned by heat"]}}, "log10_of_the_precursor's_uptake_on_W(110)_over_that_on_SiO₂": {"without the inhibitor": {"r²SCAN+rVV10": [0.0, 0.0, 0.1], "rev-vdW-DF2": [0.0, 0.0, 0.1], "optB88-vdW": [0.0, 0.0, 0.0], "spread": [0.0, 0.0, 0.1]}}, "at_250_C": {"the inhibitor": "By r²SCAN+rVV10, on W(110) the inhibitor thins or decomposes, and on SiO₂ it stays. On W(110) heat breaks up a better-held molecule of the layer in very roughly 10^-11 s (C₅H₁₄NSi* → CH₂* + C₄H₁₂NSi*, -0.3 eV), though its fragments may rejoin. What that leaves can differ from the calculated gap. On SiO₂ the inhibitor's own barrier is rough, as its top is no saddle. On SiO₂ heat removes a better-held molecule of the layer in very roughly 10^1 s (C₃H₉OSi* + H* → C₃H₁₀OSi, +2.2 eV), but that uses up the acidic H, and so only thins it. What that leaves can differ from the calculated gap. On SiO₂ one more molecule would still lower the free energy, by about 0.5 eV. On SiO₂ our full layer is denser than most measured trimethylsilyl layers on silica, so a real one may block far less.", "without the inhibitor": "By r²SCAN+rVV10, on W(110) the precursor binds by 4.6 eV and stays, and is assumed to be taken up at every collision, which is an upper limit, as any barrier on its way in is left out. On SiO₂ the precursor is taken up by reacting (O–H* + Ta(NtBu)(NMe₂)₃ → O–Ta(NtBu)(NMe₂)₂* + HNMe₂), at about 10^4 s⁻¹. Its calculated uptake is within tenfold on the two by all 3 methods. It's over 1 s⁻¹ on both by all 3 methods."}}, "run_times": {"about": "Measured hours of all the calculations that this pair draws on, most of which other records share. A card is a GPU.", "programs": ["dft", "dft", "PET-MAD-S 1.6.0", "dft-python", "simple-dftd3 1.7"], "r²SCAN+rVV10": {"core_hours": 1984.26}, "rev-vdW-DF2": {"core_hours": 146.83}, "optB88-vdW": {"core_hours": 196.22}, "HSE06-D3(BJ)": {"core_hours": 62.64, "card_hours": 0.14}, "ωB97M-V": {"core_hours": 275.03, "card_hours": 0.24}, "searches, and other runs": {"core_hours": 727.63, "card_hours": 0.28}}}